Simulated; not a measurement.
{"subject": "Segregation of Ag to the coincidence interface of Cu(111) with N-terminated WC-type TaN(0001)", "series": ["Guests at the coincidence interface of Cu(111) with N-terminated WC-type TaN(0001), in which the guest changes", "Ag at the interfaces of Cu (fcc), in which the other material or the faces that meet changes"], "method": "Plane-wave PAW r²SCAN, at a cutoff of 510 eV, with no spin–orbit coupling, zero-point energy or entropy. The periodic cell has 147 sites and one guest for every 0.66 nm² of the interface, 8.8 Å from its images. Its size is fixed, and its second interface, whose atoms are held, is 14.0 Å away across the Cu. The learned potential PET-MAD proposed forms at the interface from 19 starts. r²SCAN relaxed 4 of those forms, mostly the likeliest to be lowest. The perfect crystal, in a cell of 108 sites, was searched likewise. The starts had the guest both on sites and in holes, and an atom that it replaces goes to the perfect crystal. A guest beside a vacancy wasn't tried, and a large one may lie lower there. Nor was it tried on the sites of the TaN or inside that, where it may lie lower. Relaxations ran to 0.015 eV/Å, looser than the program's default, on 6 k-points with a Gaussian smearing of 0.25 eV. Each energy is a single point on 35 k-points, at a smearing of 0.15 eV, with a search for lower electronic states, extrapolated to no smearing. In those the program solves a few k-points and interpolates to the rest, which isn't its default, and the search's trials take a coarser mesh. The other cells' meshes are about as dense. The other methods are such single points on r²SCAN's lowest structures, scaled to their own volume of Cu: PBEsol (480 eV, lengths × 0.9964) and RPBE (480 eV, lengths × 1.0269). Neighbours are an element's atoms up to 1.25 times as far as its nearest. A segregation energy is a form's energy less that of the guest's lowest form in the perfect crystal, so a negative one means that the interface binds it. Whether the guest would dissolve or precipitate isn't tested.", "known_errors": "In our tests on 6 cases at interfaces, twice the area moved the lowest segregation energy by 0.04 eV on average (8% of the mean size, and at most 0.11 eV), and the change in the work of separation by 0.07 eV on average (8% of the mean size, and at most 0.18 eV). Harder searches on other potentials found a form over 0.05 eV lower, in the bulk or at the interface, in none of 20 random cases, and on the faces in 4 of 20. None of those tests had a compound wire or SiO2. ", "lab_check": "Too few measurements could be compared to pass or fail our segregation energies at interfaces. Against the only one, a loosely measured enthalpy at Al's interface with Al₂O₃, r²SCAN bound the guest too weakly, by 57% of the measured size.", "clean_interface": {"method": "r²SCAN", "surface_cells_of_wire_and_partner": [4, 3], "angle_between_their_shortest_lattice_vectors_deg": 30.0, "wire_strain_percent": 0, "partner_principal_strains_percent": [-0.6, -0.6], "wire_thickness_A": 14.0, "partner_thickness_A": 9.9, "wire_atoms_in_a_full_layer": 12, "wire_atoms_added_at_the_interface": 0, "wires_outer_layers": [{"atoms": 12, "spacing_from_the_partners_first_layer_A": 1.65}], "pairs_across_the_interface": {"Cu-N": {"shortest_A": 1.88, "within_2.44_A": {"pairs_per_nm2": 31.6, "mean_A": 2.1}}, "Cu-Ta": {"shortest_A": 2.92, "within_3.62_A": {"pairs_per_nm2": 40.6, "mean_A": 3.34}}}, "work_of_parting_one_layer_within_the_wire_J_m2": 3.32, "found_by": "learned potentials' searches over translations and the number of the wire's atoms, with the lowest forms relaxed in r²SCAN. The orientation and termination were chosen, and the interface was kept sharp."}, "in_the_perfect_crystal": [{"form": "in place of Cu", "r²SCAN": {"site_without_the_guest": {"neighbours": "12 Cu at a mean 2.53 Å", "Voronoi_volume_A3": 11.4}, "guest_to_neighbours_A": {"Cu": [2.59, 2.59, 2.59, 2.59, 2.59, 2.59, 2.59, 2.59, 2.59, 2.59, 2.59, 2.59]}, "guest_Voronoi_volume_A3": 12.3, "largest_move_of_the_host_A": 0.06, "guest_Bader_charge_e": -0.17}}], "at_the_interface": [{"form": "in place of Cu, 2.8 Å from the plane (the roomiest site)", "such_places_per_nm2": 4.52, "r²SCAN": {"site_without_the_guest": {"neighbours": "12 Cu at a mean 2.54 Å", "Voronoi_volume_A3": 11.5}, "guest_to_neighbours_A": {"Cu": [2.58, 2.58, 2.58, 2.59, 2.59, 2.59, 2.6, 2.6, 2.6, 2.63, 2.63, 2.63]}, "guest_Voronoi_volume_A3": 12.4, "largest_move_of_the_host_A": 0.07, "guest_Bader_charge_e": -0.16, "segregation_energy_eV": -0.04}}, {"form": "in place of Cu, 2.9 Å from the plane", "such_places_per_nm2": 13.55, "r²SCAN": {"site_without_the_guest": {"neighbours": "12 Cu at a mean 2.53 Å", "Voronoi_volume_A3": 11.4}, "guest_to_neighbours_A": {"Cu": [2.5, 2.56, 2.56, 2.57, 2.58, 2.59, 2.6, 2.6, 2.61, 2.61, 2.62, 2.65]}, "guest_Voronoi_volume_A3": 12.2, "largest_move_of_the_host_A": 0.08, "guest_Bader_charge_e": -0.17, "segregation_energy_eV": 0.05}}, {"form": "in place of Cu, 0.8 Å from the plane", "such_places_per_nm2": 13.55, "r²SCAN": {"site_without_the_guest": {"neighbours": "2 N at a mean 2.13 Å, 9 Cu at a mean 2.54 Å and 3 Ta at a mean 3.39 Å", "Voronoi_volume_A3": 10.9}, "guest_to_neighbours_A": {"N": [2.33, 2.34], "Cu": [2.53, 2.53, 2.54, 2.56, 2.58, 2.58, 2.58, 2.59, 2.62], "Ta": [3.11, 3.77, 3.77]}, "guest_Voronoi_volume_A3": 11.8, "largest_move_of_the_host_A": 0.15, "guest_Bader_charge_e": 0.13, "segregation_energy_eV": 0.31}}, {"form": "in place of Cu, 1.0 Å from the plane (the tightest site)", "such_places_per_nm2": 4.52, "r²SCAN": {"site_without_the_guest": {"neighbours": "1 N at a mean 1.88 Å and 9 Cu at a mean 2.50 Å", "Voronoi_volume_A3": 10.5}, "guest_to_neighbours_A": {"N": [2.06], "Cu": [2.48, 2.48, 2.48, 2.56, 2.56, 2.56, 2.64, 2.64, 2.64]}, "guest_Voronoi_volume_A3": 11.6, "largest_move_of_the_host_A": 0.14, "guest_Bader_charge_e": 0.02, "segregation_energy_eV": 0.5}}], "lowest_form": {"segregation_energy_eV": {"r²SCAN": -0.04, "PBEsol": -0.06, "RPBE": -0.09}, "agreement": "In PBEsol and RPBE the interface binds the guest. In r²SCAN the value is within 0.05 eV of zero. They span 0.05 eV, or 56% of the largest."}, "cohesion": {"method": "The cell is parted between its two materials by 13 Å of vacuum, with a dipole correction, and relaxed. The change in the work of separation is the guest's energy on the faces less that in its lowest form at the interface (Rice and Wang's measure), so a positive one strengthens it and a negative one embrittles it. This is ideal brittle parting, with no plasticity, and it matters only as far as the guest gathers there. r²SCAN relaxed 6 forms on the faces, all but one from the potential. The two materials stay joined at the cell's second interface.", "lab_check": "This sort missed its lab check, of the sign of a guest's effect on adhesion. With the guest in the lowest form that counted on either face, r²SCAN (in some cases r²SCAN+rVV10) had the right sign in 12 of 13 cases where it lowers a measured adhesion, and in 6 of 11 where it raises one (3 of 11 before we found values on oxides' faces unsound, and stopped counting them). With the guest kept on the wire's face those were 9 of 13 and 9 of 11. Most of the measurements are loose, and a bare face can be far more reactive than a real one.", "doubts": ["Some of these results are doubtful; see the notes after them."], "with_the_guest_on_the_face_of_the_wire": {"form": "in place of Cu, 0.3 Å beyond the outermost plane of the face of Cu", "r²SCAN": {"site_without_the_guest": {"neighbours": "9 Cu at a mean 2.52 Å"}, "guest_off_that_site_A": 0.31, "guest_to_neighbours_A": {"Cu": [2.6, 2.6, 2.6, 2.6, 2.6, 2.6, 2.75, 2.75, 2.75]}, "largest_move_of_the_host_A": 0.06, "guest_Bader_charge_e": -0.13, "change_in_work_function_eV": -0.02, "segregation_energy_eV": -0.58}, "change_in_work_of_separation_eV_per_guest": {"r²SCAN": -0.54, "PBEsol": -0.48, "RPBE": -0.41}, "at_this_coverage": {"r²SCAN": {"J_m2": -0.13, "percent_of_the_clean_work": -5.5}}, "agreement": "The methods agree on the sign. In r²SCAN, PBEsol and RPBE it lowers the work of separation of the interface. They span 0.13 eV, or 24% of the largest."}, "with_the_guest_on_the_face_of_the_other_material": {"form": "added, on an atom of Ta that has come out through the N layer of the face of TaN", "r²SCAN": {"guest_to_neighbours_A": {"Ta": [2.63]}, "largest_move_of_the_host_A": 0.04, "guest_Bader_charge_e": -0.31, "change_in_work_function_eV": 0.8, "segregation_energy_eV": 0.23}, "change_in_work_of_separation_eV_per_guest": {"r²SCAN": 0.27, "PBEsol": 0.54, "RPBE": -0.24}, "at_this_coverage": {"r²SCAN": {"J_m2": 0.07, "percent_of_the_clean_work": 2.7}}, "agreement": "The methods disagree on the sign. In RPBE it lowers the work of this parting, which isn't the easiest. In r²SCAN and PBEsol it raises the work of this parting, which isn't the easiest. They span 0.78 eV, or 144% of the largest."}, "notes_on_the_results": {"doubts": ["Relaxed again without the guest, the host of the form on the TaN ends in another form, 0.75 eV below the clean parted cell in r²SCAN. The guest's energies there count from that host. If it takes that form only once the guest has gone, they're too high by as much.", "In r²SCAN, on the faces, the cell without the guest is magnetic, which may be an artefact.", "So its faces are metastable, and the value of a guest that disturbs them is unsure by up to about 1.1 eV."]}}, "structure": {"about": "The lowest form at the interface, relaxed in r²SCAN, in Å, from the guest outwards. The interface is normal to z.", "cell": [[7.585, 4.379, 0.0], [-7.585, 4.379, 0.0], [0.0, 0.0, 23.935]], "atoms": "Ag 0.00 0.00 0.00; Cu 1.27 2.24 -0.08; Cu 1.30 -2.22 -0.08; Cu -2.58 -0.02 -0.08; Cu 1.32 -0.70 2.12; Cu -0.06 1.49 2.12; Cu -1.27 -0.80 2.12; Cu 2.60 -0.02 -0.07; Cu -1.28 2.26 -0.08; Cu -1.32 -2.24 -0.07; Cu 1.29 0.74 -2.17; Cu -1.28 0.74 -2.17; Cu 0.00 -1.49 -2.17; Cu 2.52 1.46 1.85; Cu 0.00 -2.91 1.85; Cu -2.52 1.45 1.85; Cu 2.52 -1.46 -2.14; Cu 0.00 2.91 -2.14; Cu -2.52 -1.46 -2.15; N -0.01 0.00 3.63; Cu 1.29 3.62 2.06; Cu 2.48 -2.93 2.06; Cu -3.78 -0.69 2.06; Cu 3.78 -2.20 -0.08; Cu 0.01 4.37 -0.08; Cu -3.79 -2.17 -0.08; Cu 3.83 -0.78 2.06; Cu 3.81 0.73 -2.13; Cu -3.81 0.73 -2.13; Cu 1.26 -0.73 -4.21; Cu 0.00 1.46 -4.21; Cu -1.27 -0.73 -4.21; N 2.53 -1.46 3.62; N -0.01 2.92 3.62; N -2.54 -1.46 3.62; N 2.52 1.46 3.73; N -0.01 -2.92 3.73; N -2.53 1.46 3.73; Cu 5.06 0.00 -0.01; Cu -5.06 0.00 -0.01; Cu 2.53 1.46 -4.21; Cu -2.54 1.46 -4.21; Cu 0.00 -2.93 -4.21; Ta 1.68 -0.01 4.89; Ta -0.84 1.46 4.89; Ta -0.85 -1.46 4.89; Cu 4.99 1.45 2.06; Cu 5.04 -1.45 -2.13; Cu -5.05 -1.45 -2.13; Cu 3.78 -0.73 -4.19; Cu 1.26 3.64 -4.20; Cu -1.27 3.64 -4.19; Cu 2.52 -2.92 -4.20; Cu -2.53 -2.92 -4.20; Cu -3.79 -0.73 -4.20; Ta 1.68 2.92 4.88; Ta 1.68 -2.92 4.88; Ta -3.38 -0.01 4.88; N 5.05 0.00 3.62; N -5.06 0.00 3.62; Cu -0.01 0.00 -6.25; N -0.01 0.00 6.37; Ta 4.21 -1.46 4.88; Ta 4.21 1.46 4.88; Cu 6.35 -0.67 2.06; Cu 6.32 0.71 -2.13; Cu -6.32 0.72 -2.13; Cu 2.52 -0.01 -6.26; Cu 1.26 2.19 -6.27; Cu -1.27 2.19 -6.27; Cu -1.27 -2.19 -6.26; Cu 1.26 -2.19 -6.27; Cu -2.54 -0.01 -6.27; N 2.52 -1.46 6.37; N -0.01 2.92 6.37; N 2.52 1.46 6.37; N -2.54 -1.46 6.37; N -0.01 -2.92 6.37; N -2.53 1.46 6.37; Cu -0.01 4.37 -6.26; Cu 3.78 -2.19 -6.26; Cu -3.79 -2.19 -6.26; Ta 1.68 0.00 7.79; Ta -0.85 1.46 7.79; Ta -0.85 -1.46 7.79; Cu 5.05 0.00 -6.24; Cu -5.06 0.00 -6.24; N 5.05 0.00 6.37; N -5.06 0.00 6.37; Ta 6.73 0.00 4.88; Cu 1.24 0.73 -8.30; Cu 0.01 -1.45 -8.30; Cu -1.27 0.70 -8.30; Ta 1.68 2.92 7.79; Ta 1.68 -2.92 7.79; Ta -3.38 0.00 7.79; Cu 2.52 -1.46 -8.37; Cu -0.01 2.92 -8.37; Cu -2.54 -1.46 -8.37; Ta 4.21 1.46 7.79; Ta 4.21 -1.46 7.79; Cu 3.79 0.70 -8.30; Cu -3.82 0.73 -8.30; N -0.01 0.00 9.21; N 2.52 1.46 9.20; N -0.01 -2.92 9.20; N -2.54 1.46 9.20; N 2.52 -1.46 9.21; N -0.01 2.92 9.21; N -2.54 -1.46 9.21; Cu -5.05 -1.45 -8.30; Cu 5.06 -1.45 -8.30; Ta 6.74 0.00 7.79; Cu 6.29 0.73 -8.30; Cu -6.32 0.70 -8.30; N 5.05 0.00 9.21; N -5.06 0.00 9.21; Cu 1.29 -0.69 -10.42; Cu -0.06 1.46 -10.42; Cu -1.25 -0.78 -10.42; Cu 2.52 1.46 -10.22; Cu -0.01 -2.92 -10.22; Cu -2.54 1.46 -10.22; Ta 1.68 -0.01 10.69; Ta -0.84 1.46 10.69; Ta -0.85 -1.46 10.69; Cu 1.28 3.60 -10.42; Cu 2.47 -2.92 -10.42; Cu -3.77 -0.69 -10.42; Cu 3.81 -0.78 -10.42; Ta 1.68 2.92 10.69; Ta 1.68 -2.92 10.69; Ta -3.38 -0.01 10.69; Ta 4.20 -1.46 10.69; Ta 4.21 1.46 10.69; Cu 5.00 1.46 -10.42; N -0.01 0.00 11.96; N 2.52 1.46 11.84; N -0.01 -2.92 11.84; N -2.54 1.46 11.84; Cu 6.34 -0.69 -10.42; N 2.52 -1.46 11.95; N -0.01 2.92 11.95; N -2.54 -1.46 11.95; Ta 6.73 -0.01 10.69; N 5.05 0.00 11.96; N -5.06 0.00 11.96"}, "run_times": ["relaxations with the learned potential PET-MAD, which propose the guest's sites, 3 runs (108 to 147 atoms): 132 to 410 s each on 16 vCPUs (AMD EPYC).", "r²SCAN relaxation, 10 runs (108 to 147 atoms): 95 to 896 s each on 8 vCPUs (AMD EPYC, Intel Xeon).", "r²SCAN single point, with a search for lower electronic states, in the DFT code, 4 runs (108 to 147 atoms): 36 to 196 s each on one H200.", "r²SCAN single point, with a search for lower electronic states, in the DFT code, 5 runs (108 to 147 atoms): 894 to 1,628 s each on 16 vCPUs (AMD EPYC, Intel Xeon).", "PBEsol stresses of the perfect crystal, for its lattice, in the DFT code (1 atoms): 4 s on 16 vCPUs (AMD EPYC).", "PBEsol single point, with a search for lower electronic states, in the DFT code (108 atoms): 367 s on 16 vCPUs (AMD EPYC).", "PBEsol single point, with a search for lower electronic states, in the DFT code, 6 runs (108 to 147 atoms): 22 to 59 s each on one H200.", "RPBE stresses of the perfect crystal, for its lattice, in the DFT code (1 atoms): 5 s on 16 vCPUs (AMD EPYC).", "RPBE single point, with a search for lower electronic states, in the DFT code (108 atoms): 416 s on 16 vCPUs (AMD EPYC).", "RPBE single point, with a search for lower electronic states, in the DFT code (108 atoms): 30 s on one H100.", "RPBE single point, with a search for lower electronic states, in the DFT code, 5 runs (147 atoms): 35 to 112 s each on one H200.", "r²SCAN relaxation, in which at least one calculation stopped for want of memory: 234 s on 8 vCPUs (AMD EPYC).", "r²SCAN relaxation, 7 runs (147 to 148 atoms): 18 to 50 s each on one H200.", "r²SCAN relaxation, 2 runs (147 to 148 atoms): 24 to 28 s each on one H100.", "r²SCAN single point, with a search for lower electronic states, in the DFT code, 2 runs (147 atoms): 184 to 201 s each on one H100.", "r²SCAN single point, with a search for lower electronic states, in the DFT code (148 atoms): 1,892 s on 32 vCPUs (Intel Xeon).", "PBEsol single point, with a search for lower electronic states, in the DFT code, 2 runs (147 to 148 atoms): 687 to 1,359 s each on 32 vCPUs (Intel Xeon).", "RPBE single point, with a search for lower electronic states, in the DFT code, 2 runs (147 to 148 atoms): 1,235 to 1,886 s each on 32 vCPUs (AMD EPYC)."]}